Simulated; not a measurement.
{"series": "Guests making the same hops into vacancies of amorphous Ru₅₀Ta₅₀, in which only the guest changes", "guest": "K", "host": "amorphous Ru₅₀Ta₅₀", "what": "One K atom on a site of Ru or Ta, hopping into a vacancy of that site's element beside it. A real glass needn't diffuse by vacancies, which can close up, above all when it's warm.", "method": "Plane-wave PAW DFT in our DFT code, in neutral cells at the host's own lattice, with a Gaussian smearing of 0.1 eV and no vibrational terms. r²SCAN relaxed the atoms to about 0.025 eV/Å, and ran climbing-image elastic bands to 0.06, at the one k-point (¼, ¼, ¼) and without the program's default test that a top has only one unstable direction. Its energies are single points with a search for lower electronic states, on a shifted 2×2×2 mesh, with a smooth cutoff centred on 510 eV, and are extrapolated to no smearing. PBEsol and RPBE have the same structures, scaled to the host's volume in that functional, with no relaxation or search of their own, so a very low barrier can come out negative. They start from r²SCAN's state, or for a foreign guest from V to Ni afresh, with a moment on it.", "search": "The learned potential PET-MAD-S 1.6 tried 24 random vacancies, each with up to three of its nearest like atoms. 15 stayed open at both ends of a hop with a barrier, and each took its easiest such hop. r²SCAN ran 12 of them for the host's own atom, and these are among those that it confirmed. So they aren't a fair sample of all its sites, and probably favour that atom over a guest. A guest starts from that atom's band. The potential also relaxed three bowed paths for it, and r²SCAN ran the lowest that went another way, if that was about as low. Other neighbours' hops, and the vacancy's way back round the guest, weren't tried.", "definitions": "The substitution energy is that of exchanging a host atom for the guest, with both elements as reservoirs. It and the binding count from any lower state to which the host relaxed once its atom was put back (host_settled_by_eV). A vacancy's formation energy is against its own element too. The binding is positive where the guest makes the vacancy cheaper to form. The barrier is the path's top over its start. The activation over the host's own atom is the guest's barrier, less that atom's on the same hop and less the binding. An element's reference is its crystal, relaxed in each functional: body-centred cubic K; hexagonal close-packed Ru; body-centred cubic Ta. A rate is (kT/h) exp(−barrier/kT), with that prefactor assumed, for a guest that is already at the start. It ignores the hop back, and so is no rate of diffusion. Neighbours lie within 0.45 Å of the sum of the two covalent radii. Charges and volumes are Bader's, and are null where the program warned of unstable basins at or beside the guest, and for Be, whose charges proved erratic. Moments are Hirshfeld's, and in a host that is otherwise no magnet a small one on the cell alone may be an artefact. atoms_near lists those within 3.6 Å of the guest, by their x, y and z from it in Å. band is at the one k-point, and gives each image's distance of the guest from its start in Å, and its energy in eV. Of the other bands, an unfinished one was usually stopped as too high, so its top is no saddle, and one to no well ends under 0.05 eV below its top. band's_warnings are the program's own codes. estimated_change_at_a_relaxed_volume_eV comes from the pressures and the bulk modulus, and isn't included in any value.", "lab_check": "This missed its check. In 14 cases in glasses of metals alone, changes between guests in the main method's mean activation over the host's own atom were set against those in measured activation energies of diffusion (Hahn et al., 1987; Dörner and Mehrer, 1991; Sharma et al., 1994; Faupel et al., 2003). They were off by a mean of 0.28 eV, or 99% of their measured size, and 3 of the 6 over 0.3 eV had the right sign. No barrier, binding, substitution energy or vacancy's energy was checked by itself.", "known_errors": "Sites differ, and one guest's barriers in one host scatter by a median 60% of their mean. A missed path leaves a barrier too high. Twice as many bowed paths from another seed moved 48 barriers by a mean of 0.000 eV (0.0% of their mean size). Going from the one k-point to the mesh moved 1309 barriers of voids and vacancies by a mean of 0.05 eV (5% of their mean size), and a 3×3×3 mesh then moved 16 voids' barriers by a mean of 0.02 eV (1% of their mean size). VASP's r²SCAN, on the same structures, differed from 23 barriers by a mean of 0.005 eV (0.5% of their mean size). The test of a top's order left 13 voids' barriers unchanged, 12 of them in metallic glasses. Three more, in trial cells of nitrides, gave no comparison, as the repeat found a lower start. No larger cell was tried.", "the_host": {"cells": "3 periodic cells with no surface, chosen from four or five for a low energy and no strong Bragg peak, though so small a cell can be partly ordered or demixed. Learned potentials quenched them from the melt (NEP89, under 1 GPa, at about 9 K/ps; PET-MAD-S 1.6 at about 60 and 70 K/ps). The learned PET-MAD-S 1.6 annealed each briefly and kept whichever of 550 or more local disturbances, swaps of unlike atoms among them, lowered it, and r²SCAN relaxed it to about zero stress. Such a glass can still settle further, and a deposited film can be more porous, less pure or crystalline.", "atoms_in_a_cell": {"Ru": 50, "Ta": 50}, "in_r²SCAN_without_spin": {"density_g_cm3": 14.5, "one_cell's_rough_bulk_modulus_GPa": 250, "states_at_the_Fermi_level_per_eV_and_atom": 0.72, "mean_Bader_charges_e": {"Ru": -1.0, "Ta": 1.0}}}, "over_the_hops": {"on_Ru_sites": {"substitution_energy_eV": {"count": 2, "mean": {"r²SCAN": 6.08, "PBEsol": 5.94, "RPBE": 6.13}, "r²SCAN's_range": [5.78, 6.38], "r²SCAN's_standard_error": 0.3, "methods'_agreement_beyond_0.05_eV": {"on_each_member's_sign": {"agree": 2, "disagree": 0}, "on_each_pair's_order": {"agree": 1, "disagree": 0}}}, "binding_to_the_vacancy_eV": null, "barrier_eV": null, "activation_over_the_host's_own_atom_eV": null}, "on_Ta_sites": {"substitution_energy_eV": {"count": 2, "mean": {"r²SCAN": 5.24, "PBEsol": 5.17, "RPBE": 5.31}, "r²SCAN's_range": [5.17, 5.31], "r²SCAN's_standard_error": 0.07, "methods'_agreement_beyond_0.05_eV": {"on_each_member's_sign": {"agree": 2, "disagree": 0}, "on_each_pair's_order": {"agree": 1, "disagree": 0}}}, "binding_to_the_vacancy_eV": null, "barrier_eV": null, "activation_over_the_host's_own_atom_eV": null}}, "hops": [{"hop": 1, "cell": 1, "between_sites_of": "Ru", "no_barrier": "From both sites the guest relaxed to within 1 Å of one place, so it makes no hop between them.", "no_binding": "The guest's places with and without the vacancy are 2.3 Å apart, so the difference between two sites would count as binding.", "doubts": ["At the start, the guest lies over 1 Å from its place in the hop of the host's own atom."], "substitution_energy_eV": {"r²SCAN": 6.38, "PBEsol": 6.32, "RPBE": 6.51}, "barrier_of_the_host's_own_atom_eV": {"r²SCAN": 0.21, "PBEsol": 0.24, "RPBE": 0.19}, "vacancy's_formation_energy_with_no_guest_eV": {"r²SCAN": 2.15, "PBEsol": 2.3, "RPBE": 2.03}, "in_r²SCAN": {"with_no_vacancy": {"distance_from_the_site_Å": 0.6, "neighbours": {"Ru": {"count": 7, "shortest_Å": 2.59, "mean_Å": 2.98}, "Ta": {"count": 7, "shortest_Å": 2.67, "mean_Å": 3.13}}, "charge_e": 0.45, "volume_Å³": 12.7, "moment_μB": 0.0}, "at_the_start": {"neighbours": {"Ru": {"count": 9, "shortest_Å": 2.56, "mean_Å": 3.43}, "Ta": {"count": 8, "shortest_Å": 2.71, "mean_Å": 3.23}}, "charge_e": 0.49, "volume_Å³": 14.2, "moment_μB": 0.0, "atoms_near": "Ru -0.70 -2.43 -0.45; Ta 1.54 1.53 1.62; Ta -1.73 -0.17 2.12; Ru -0.68 2.84 1.00; Ta 0.58 1.18 -2.84; Ru 1.34 2.68 -0.96; Ta 1.27 -1.79 -2.26; Ta -1.79 -0.55 -2.53; Ta 2.94 0.69 -1.11; Ru -3.35 -0.48 -0.62; Ru 0.00 -2.73 2.17"}}}, {"hop": 2, "cell": 1, "between_sites_of": "Ta", "no_barrier": "From both sites the guest relaxed to within 1 Å of one place, so it makes no hop between them.", "no_binding": "The guest's places with and without the vacancy are 2.6 Å apart, so the difference between two sites would count as binding.", "doubts": ["At the start, the guest lies over 1 Å from its place in the hop of the host's own atom."], "substitution_energy_eV": {"r²SCAN": 5.17, "PBEsol": 5.05, "RPBE": 5.23}, "barrier_of_the_host's_own_atom_eV": {"r²SCAN": 0.49, "PBEsol": 0.47, "RPBE": 0.48}, "vacancy's_formation_energy_with_no_guest_eV": {"r²SCAN": 2.5, "PBEsol": 2.61, "RPBE": 2.3}, "in_r²SCAN": {"with_no_vacancy": {"distance_from_the_site_Å": 0.2, "neighbours": {"Ru": {"count": 9, "shortest_Å": 2.85, "mean_Å": 3.24}, "Ta": {"count": 7, "shortest_Å": 2.73, "mean_Å": 3.08}}, "charge_e": 0.5, "volume_Å³": 13.4, "moment_μB": 0.0}, "at_the_start": {"neighbours": {"Ru": {"count": 9, "shortest_Å": 2.63, "mean_Å": 3.11}, "Ta": {"count": 9, "shortest_Å": 3.04, "mean_Å": 3.62}}, "charge_e": 0.56, "volume_Å³": 14.2, "moment_μB": 0.0, "atoms_near": "Ru -1.86 -1.56 1.00; Ru 1.57 -0.18 -2.30; Ru 0.43 2.13 -1.83; Ru -1.26 2.51 1.15; Ta 1.76 -2.41 -0.60; Ru 2.79 1.34 0.04; Ta 1.34 1.51 2.43; Ru -0.56 -2.35 -2.04; Ta -1.65 0.50 2.82; Ta -3.23 0.84 0.10; Ru 2.75 -0.66 1.84; Ru 0.36 -0.92 3.36; Ru 0.93 -2.97 1.72"}}}, {"hop": 3, "cell": 2, "between_sites_of": "Ru", "no_barrier": "From both sites the guest relaxed to within 1 Å of one place, so it makes no hop between them.", "no_binding": "The guest's places with and without the vacancy are 2.1 Å apart, so the difference between two sites would count as binding.", "doubts": ["At the start, the guest lies over 1 Å from its place in the hop of the host's own atom."], "substitution_energy_eV": {"r²SCAN": 5.78, "PBEsol": 5.55, "RPBE": 5.75}, "barrier_of_the_host's_own_atom_eV": {"r²SCAN": 1.19, "PBEsol": 1.08, "RPBE": 1.04}, "vacancy's_formation_energy_with_no_guest_eV": {"r²SCAN": 2.29, "PBEsol": 2.21, "RPBE": 2.06}, "in_r²SCAN": {"with_no_vacancy": {"distance_from_the_site_Å": 0.4, "neighbours": {"Ru": {"count": 7, "shortest_Å": 2.75, "mean_Å": 3.14}, "Ta": {"count": 8, "shortest_Å": 2.71, "mean_Å": 3.13}}, "charge_e": 0.48, "volume_Å³": 13.2, "moment_μB": 0.0}, "at_the_start": {"neighbours": {"Ru": {"count": 6, "shortest_Å": 2.95, "mean_Å": 3.28}, "Ta": {"count": 9, "shortest_Å": 2.74, "mean_Å": 3.29}}, "charge_e": 0.52, "volume_Å³": 14.5, "moment_μB": 0.0, "atoms_near": "Ta -1.21 1.83 -1.63; Ta -1.19 -2.61 0.29; Ta 0.67 1.51 2.37; Ru 0.88 2.82 -0.07; Ru 0.02 -1.44 2.60; Ta 1.82 -2.53 -0.02; Ru -2.82 -0.57 -1.20; Ru -0.61 -2.11 -2.25; Ta 3.30 0.26 -0.33; Ta 1.76 -1.28 -2.60; Ta 2.46 -0.81 2.42"}}}, {"hop": 4, "cell": 3, "between_sites_of": "Ta", "no_barrier": "From both sites the guest relaxed to within 1 Å of one place, so it makes no hop between them.", "no_binding": "The guest's places with and without the vacancy are 2.6 Å apart, so the difference between two sites would count as binding.", "doubts": ["At the start, the guest lies over 1 Å from its place in the hop of the host's own atom."], "substitution_energy_eV": {"r²SCAN": 5.31, "PBEsol": 5.3, "RPBE": 5.38}, "barrier_of_the_host's_own_atom_eV": {"r²SCAN": 1.18, "PBEsol": 1.02, "RPBE": 1.07}, "vacancy's_formation_energy_with_no_guest_eV": {"r²SCAN": 3.33, "PBEsol": 3.53, "RPBE": 3.11}, "in_r²SCAN": {"with_no_vacancy": {"distance_from_the_site_Å": 0.2, "neighbours": {"Ru": {"count": 9, "shortest_Å": 2.71, "mean_Å": 2.99}, "Ta": {"count": 7, "shortest_Å": 2.91, "mean_Å": 3.39}}, "charge_e": 0.54, "volume_Å³": 13.1, "moment_μB": 0.0}, "at_the_start": {"neighbours": {"Ru": {"count": 10, "shortest_Å": 2.78, "mean_Å": 3.12}, "Ta": {"count": 6, "shortest_Å": 3.12, "mean_Å": 3.43}}, "charge_e": 0.57, "volume_Å³": 14.2, "moment_μB": 0.0, "atoms_near": "Ru 2.66 -0.33 0.72; Ru -0.12 0.79 2.67; Ru -1.22 2.42 0.73; Ru -0.71 1.91 -1.95; Ru -2.64 -1.63 0.11; Ta 1.92 -2.28 -0.93; Ru -0.64 -2.82 -1.28; Ta -2.91 0.93 -0.80; Ru 2.37 0.10 -2.18; Ta 0.44 -1.18 -3.00; Ru -0.60 -3.03 1.20; Ta 1.50 -2.00 2.40; Ru -2.19 -0.82 -2.57"}}}], "run_times": ["r²SCAN relaxations and elastic bands in our DFT code, for a hop into a vacancy, 4 runs (99 atoms): 35 to 49 s each on one H200.", "searches for lower electronic states, and single points in r²SCAN, PBEsol and RPBE, in our DFT code, 7 runs (99 to 100 atoms): 46 to 170 s each on one H200.", "a search for paths on the learned potential PET-MAD-S 1.6, 4 runs (99 atoms): 73 to 101 s each on 4 vCPUs (Intel Xeon).", "r²SCAN relaxations and elastic bands in our DFT code, for a hop into a vacancy, 4 runs (99 atoms): 22 to 50 s each on one H100.", "searches for lower electronic states, and single points in r²SCAN, PBEsol and RPBE, in our DFT code, 8 runs (99 to 100 atoms): 56 to 79 s each on one H100.", "r²SCAN relaxations in our DFT code, of a guest on the host's site, 4 runs (100 atoms): 288 to 1,951 s each on 8 vCPUs (Intel Xeon).", "r²SCAN relaxation of an element's crystal in our DFT code, 3 runs (1 to 2 atoms): 8 to 12 s each on 8 vCPUs (AMD EPYC).", "PBEsol relaxation of an element's crystal in our DFT code, 3 runs (1 to 2 atoms): 7 to 9 s each on 8 vCPUs (AMD EPYC).", "RPBE relaxation of an element's crystal in our DFT code, 3 runs (1 to 2 atoms): 8 to 9 s each on 8 vCPUs (AMD EPYC)."]}